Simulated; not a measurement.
{"formula": "CsHg3Cl7", "space_group": "C2/m", "property": "spin–orbit splittings at the band edges", "method": {"name": "r²SCAN with spin–orbit coupling", "program": "dft", "known_error": "In our tests on 11 semiconductors with no atom heavier than tellurium, r²SCAN's split-off energies were typically 5% under the measured ones (in Carrier and Wei, arXiv:cond-mat/0403409), while its gaps are usually too narrow, and its spin splittings have had only one test against measurement (Sakano et al., arXiv:1205.3005)."}, "notes": ["The bands, and so the gap, were made self-consistent with spin–orbit coupling, with no atom moved.", "The crystal has an inversion, which with time reversal keeps every level twofold, so no band's spins are split.", "Coordinates of k are in the reciprocal axes of the conventional cell.", "The remaining notes are on the crystal's structure and ground state.", "The gap of a halide in r²SCAN+rVV10 is typically 25 to 35% too narrow, by our tests."], "caution": "The crystal's structure or ground state is in some doubt; see the notes after the results.", "values": {"r²SCAN_gap_without_the_coupling_eV": 2.65, "r²SCAN_gap_with_the_coupling_eV": 2.64, "valence_top_at": "near k = (0.4, 0.6, −0.1)", "conduction_bottom_at": "Γ", "valence_spin_splitting_meV": 0, "valence_spin_splitting_coefficient_α_eV_Å": 0, "conduction_spin_splitting_meV": 0, "conduction_spin_splitting_coefficient_α_eV_Å": 0}, "structure": {"cell": {"a": 8.708, "b": 10.61, "c": 6.606, "beta": 93.34}, "sites": [["Cs", "2a", 0, 0, 0], ["Hg", "2b", 0, 0.5, 0], ["Hg", "4h", 0, 0.2649, 0.5], ["Cl", "2c", 0, 0, 0.5], ["Cl", "4i", 0.3507, 0, 0.2828], ["Cl", "8j", 0.1686, 0.2881, 0.231]], "relaxed_in": "r²SCAN+rVV10", "starting_structure": "a calculated one from the Alexandria database"}, "ground_state": {"method": "r²SCAN+rVV10", "program": "dft", "energy_above_hull_meV_per_atom": 22, "magnetic_order": "none"}, "notes_on_the_results": {"notes": ["Without the coupling, neither edge is a threefold level that lies clear of the other bands, so no split-off energy is given.", "The remaining notes are on the crystal's structure and ground state.", "The crystal's strongest bonds, judged by their lengths, formed layers before its relaxation, and now form a three-dimensional network."]}, "run_times": {"this_property": ["r²SCAN single point, 2 runs (11 atoms): 9 s (36 k-points) and 19 s (144 k-points) on 4 vCPUs (Intel Xeon).", "r²SCAN single point with band energies (11 atoms, 36 k-points, bands at 76 k-points): 6 s on 16 vCPUs (AMD EPYC).", "r²SCAN single point with band energies, 2 runs (11 atoms, 36 k-points): 11 s (bands at 15 k-points) and 13 s (bands at 28 k-points) on 4 vCPUs (Intel Xeon).", "r²SCAN+SOC single point with band energies (11 atoms, 36 k-points, with a search for the band edges over many further k-points): 11 s on 16 vCPUs (AMD EPYC).", "Together these used 8.0 vCPU-minutes."]}}